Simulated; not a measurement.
{"formula": "Ir3AuZn4", "space_group": "I4/mmm", "property": "Mössbauer parameters", "of": {"nucleus": "193Ir"}, "method": {"name": "r²SCAN", "program": "dft", "known_error": "These runs use's own PAW data, which differ from the ground state's."}, "notes": ["Spin–orbit coupling is left out, which can move the gradients at and beside Ir and Au. In our tests it moved some heavy elements' by next to nothing, and Bi's in Bi₂Se₃ by over half."], "values": {"sites": {"Ir1": {"isomer_shift_mm_per_s": -1.54, "quadrupole_splitting_mm_per_s": -1.58, "Vzz_1e21_V_per_m2": -10.2, "asymmetry": 0, "Vzz_axis": "along c"}, "Ir2": {"isomer_shift_mm_per_s": -1.24, "quadrupole_splitting_mm_per_s": 0.96, "Vzz_1e21_V_per_m2": 6.23, "asymmetry": 0, "Vzz_axis": "along c"}}, "mean_isomer_shift_mm_per_s": -1.34}, "structure": {"cell": {"a": 4.289, "c": 12.113}, "sites": [["Ir", "2a", 0, 0, 0], ["Ir", "4e", 0, 0, 0.2469], ["Au", "2b", 0, 0, 0.5], ["Zn", "8g", 0, 0.5, 0.1294]], "relaxed_in": "r²SCAN", "starting_structure": "a calculated one from the Alexandria database"}, "ground_state": {"method": "r²SCAN", "program": "dft", "energy_above_hull_meV_per_atom": 29, "magnetic_order": "none"}, "notes_on_the_results": {"notes": ["The parameters are for atoms at rest. Velocities are for the γ ray of 73 keV. The splitting has the sign of eQVzz, for the ground level's tabulated quadrupole moment Q of +751 mb (Stone, IAEA, INDC(NDS)-0833, 2021). A site's number counts its element's sites in the structure's order.", "By Löwdin's projections in the DFT code, Ir1's d orbitals hold 8.55 electrons, and dxy + dx²−y² − (dxz + dyz)/2 − dz² is +0.08, with z along the axis of Vzz; Ir2's d orbitals hold 8.51 electrons, and dxy + dx²−y² − (dxz + dyz)/2 − dz² is −0.03, with z along the axis of Vzz. These counts move charge from anions to cations, so they compare only between sites with like neighbours, and to about 0.03 electron. A positive imbalance makes Vzz more positive, but uneven p orbitals, which aren't counted, often outweigh it.", "The isomer shift is against Ir metal, from the density at the nucleus by a straight line that is fitted to the measured shifts of 7 sites. So few sites make the known error itself unsure, and five of them are complex ions, which we calculated in salts of our own choice."]}, "run_times": {"this_property": ["r²SCAN single point with electric field gradients (8 atoms, 4,000 k-points): 72 s on 4 vCPUs (Intel Xeon).", "r²SCAN single point with electric field gradients on a coarser k-mesh as a check (8 atoms, 1,728 k-points): 52 s on 4 vCPUs (Intel Xeon).", "r²SCAN single point (8 atoms, 800 k-points): 21 s on 4 vCPUs (AMD EPYC).", "Together these used 9.7 vCPU-minutes."]}}